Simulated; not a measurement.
{"formula": "Rb2CdCl4", "space_group": "I4/mmm", "property": "point defect", "of": {"defect": "Li on Cd's site"}, "method": {"name": "HSE06 supercell at one k-point, with the atoms held where r²SCAN+rVV10 left them after a search in PBEsol, and corrected for its size", "program": "VASP 6.6.1, with our DFT code for the band gap and the permittivities, and pydefect 0.10.1 for the correction", "known_error": "Only two deep acceptors' levels were checked, which were 0.06 and 0.13 eV deeper than measured; it binds localised holes less deeply than our study in r²SCAN, by up to 2 eV in the widest gaps."}, "notes": ["Charges from +1 to −1 were calculated, in a supercell of 56 atoms whose images lie 10.3 Å apart. There, at one mean-value k-point, away from Γ, VASP relaxed nine defect structures with PBEsol, and then, with r²SCAN+rVV10, the best at each charge that the defect held. A relaxation stops, often at its first step in the second functional, once it is predicted to gain under 4 meV more in the first or 8 meV in the second, and that gain is counted. One that runs out of steps may have up to 50 meV left. The size correction (after Kumagai and Oba) uses a static permittivity of 5.1 to 11.2 by axis.", "Only the nearest neighbours are listed, so longer bonds may be left out.", "The remaining notes are on the crystal's structure and ground state.", "The gap of a halide in r²SCAN+rVV10 is typically 25 to 35% too narrow, by our tests."], "caution": "Some of these results are doubtful; see the notes after them.", "structure": {"cell": {"a": 5.17, "c": 16.116}, "sites": [["Rb", "4e", 0, 0, 0.3605], ["Cd", "2a", 0, 0, 0], ["Cl", "4c", 0, 0.5, 0], ["Cl", "4e", 0, 0, 0.1613]], "relaxed_in": "r²SCAN+rVV10", "starting_structure": "a calculated one from the Materials Project"}, "values": {"host_band_gap_eV": 4.58, "stable_charges": [0, -1], "further_charges_may_be_stable": true, "transition_levels": [{"charges": "0/-1", "above_valence_band_eV": 0.81, "below_conduction_band_eV": 3.77}]}, "ground_state": {"method": "r²SCAN+rVV10", "program": "our DFT code", "energy_above_hull_meV_per_atom": 16, "magnetic_order": "none"}, "notes_on_the_results": {"notes": ["VASP then ran HSE06 on two of the defect's structures and on the perfect cell, with the atoms held. Those are the states that were stable in r²SCAN or might become so, and the hybrid hasn't tested any other charge. The valence-band top is the perfect cell's highest level, moved by r²SCAN's step from its k-point to the true top, and the gap of 4.6 eV is HSE06's by our DFT code.", "As the Fermi level rises through the gap, the defect's charge goes from 0 to −1. (0/−1) lies 0.81 eV above the valence-band top and 3.77 eV below the conduction-band bottom. No positive state was found to be stable in the gap (but no starting structure put a second hole into the first one's distortion).", "Counting from the valence-band top, the study from r²SCAN+rVV10's energies, in the same gap, has (0/−1) at 1.72 eV. That study's energy at a charge of 0 isn't plain r²SCAN's, whose self-interaction tends to spread a carrier. The trapped hole's energy is taken from its orbital, as calculated in the same structure without that carrier.", "At a charge of −1, it has 6 Cl at 2.57 to 2.61 Å, where Cd had 6 Cl at 2.59 Å. At a charge of 0, with one unpaired electron and 95% of the atoms' spin on two Cl, it has 6 Cl at 2.37 to 2.85 Å, where Cd had 6 Cl at 2.59 Å, and lies 0.3 Å off the site, and one Cl atom has moved 0.8 Å off its site.", "With self-interaction taken out, the study in r²SCAN traps a hole 1.72 eV from the valence-band top, at a charge of 0. Methods can differ by half an eV or more on such a carrier, even on one structure.", "HSE06 often makes so wide a gap too narrow, by a few tenths of an eV or, in the widest, by over 2 eV, so levels may lie further from one edge or both than is given, and one just inside the true gap may be missed.", "The remaining notes are on the crystal's structure and ground state.", "Learned potentials relaxed some other structures of this formula and put them higher, and DFT didn't calculate them, so one may still be lower."]}, "run_times": {"this_property": ["Our DFT code, r²SCAN single point, 2 runs (7 atoms): 6 s (75 k-points) and 11 s (200 k-points) on 4 vCPUs (AMD EPYC).", "Our DFT code, r²SCAN single point with band energies, 2 runs (7 atoms, 75 k-points): 8 s (bands at 14 k-points) and 11 s (bands at 50 k-points) on 4 vCPUs (AMD EPYC).", "Our DFT code, HSE06 single point with band energies (7 atoms, 32 k-points, bands at 2 k-points): 21 s on 16 vCPUs (AMD EPYC).", "Our DFT code, r²SCAN single point with band energies (7 atoms, 147 k-points, bands at 4 k-points): 11 s on 4 vCPUs (AMD EPYC).", "Our DFT code, r²SCAN DFPT Γ-point phonons, permittivity and Born charges with their ground state (7 atoms, 75 k-points, further k-points of its own for the field's response): 26 s on 16 vCPUs (AMD EPYC).", "pydefect, finite-size charge corrections, 14 runs: 2 to 3 s each on 4 vCPUs (AMD EPYC), summing to 32 s.", "Its runs, timed or not, include those on the perfect crystal, and the semilocal search for the defect's structures."]}}